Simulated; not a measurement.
{"formula": "Nb4MoSn2Si", "space_group": "I4/mcm", "property": "electric field gradients and quadrupole couplings", "method": {"name": "r²SCAN", "program": "dft", "known_error": "In our tests on 74 crystals, 83 quadrupole couplings of various elements lay typically 10% from the measured ones, and within 25% four times in five, though small ones can be far off."}, "notes": ["The gradients are for atoms at rest. Vzz is the tensor's principal value of largest size. A coupling is the size of eQVzz/h, for the isotope's tabulated quadrupole moment Q (Stone, IAEA, INDC(NDS)-0833, 2021).", "Spin–orbit coupling is left out, which can move the gradients at and beside Sn. In our tests it moved some heavy elements' by next to nothing, and Bi's in Bi₂Se₃ by over half.", "The remaining notes are on the crystal's structure and ground state.", "r²SCAN puts grey tin, the reference for Sn, about 0.1 eV per atom too far below white tin, the metal (against the real difference in Mehl et al., arXiv:2010.07168). So a metal's formation energy can be about 0.1 eV too high for each Sn atom, as our fit to measured intermetallics also finds, with a wide scatter. That changes its energy above the hull only where elemental Sn is a competing phase."], "caution": "Some of these results are doubtful; see the notes after them.", "values": {"sites": {"Nb": {"Vzz_1e21_V_per_m2": 2.1, "asymmetry": 0.89, "Vzz_axis": "at right angles to c", "isotope": "93Nb", "quadrupole_coupling_size_MHz": 16.2, "highest_NQR_line_MHz": 2.52}, "Mo": {"Vzz_1e21_V_per_m2": -5.76, "asymmetry": 0.0, "isotope": "95Mo", "quadrupole_coupling_size_MHz": 3.07, "highest_NQR_line_MHz": 0.92}, "Sn": {"Vzz_1e21_V_per_m2": 10.2, "asymmetry": 0.24}, "Si": {"Vzz_1e21_V_per_m2": 3.89, "asymmetry": 0.0}}}, "structure": {"cell": {"a": 10.545, "c": 5.104}, "sites": [["Nb", "16k", 0.0724, 0.2113, 0], ["Mo", "4b", 0, 0.5, 0.25], ["Sn", "8h", 0.1651, 0.6651, 0], ["Si", "4a", 0, 0, 0.25]], "relaxed_in": "r²SCAN", "starting_structure": "a calculated one, made by putting other elements into a structure from the Materials Project or the Crystallography Open Database and relaxing it with the learned potential PET-OMat"}, "ground_state": {"method": "r²SCAN", "program": "dft", "energy_above_hull_meV_per_atom": 42, "magnetic_order": "none"}, "notes_on_the_results": {"notes": ["By Löwdin's projections, Nb's d orbitals hold 4.41 electrons, and dxy + dx²−y² − (dxz + dyz)/2 − dz² is +0.07, with z along the axis of Vzz. These counts move charge from anions to cations, so they compare only between sites with like neighbours, and to about 0.03 electron. A positive imbalance makes Vzz more positive, but uneven p orbitals, which aren't counted, often outweigh it.", "At Mo, Sn and Si, a coarser mesh of k-points may change the gradient by up to a quarter, or by 0.04 × 10²¹ V/m² where it is small.", "Where the asymmetry is near 1, Vzz's sign and axis say little."]}, "run_times": {"this_property": ["r²SCAN single point with electric field gradients (16 atoms, 648 k-points): 14 s on 16 vCPUs (AMD EPYC).", "r²SCAN single point with electric field gradients (16 atoms, 320 k-points): 27 s on 4 vCPUs (AMD EPYC).", "r²SCAN single point (16 atoms, 320 k-points): 38 s on 4 vCPUs (AMD EPYC).", "Together these used 8.1 vCPU-minutes."]}}